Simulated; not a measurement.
{"fragment": "CH3CH2CHC", "formula": "C4H6", "face": "tetragonal WSi₂(112)", "about": "Part of a network of reactions for the thermal atomic layer deposition of WSi2 on itself. The slab was cut from the crystal at rev-vdW-DF2's lattice (a = 3.226, c = 7.858 Å), and is 8.4 Å thick, with its lowest 57% of atoms held and Si outermost. In rev-vdW-DF2 it had the lowest surface energy of 19 endings of 9 low-index faces that aren't polar, each in its smallest cell, at chemical potentials midway between those of the film's equilibria with its two neighbouring solids. In rev-vdW-DF2's tests of this slab with Cl, CO and an adatom, a finer k-mesh than the energies' moved an energy of adsorption by up to 0.005 eV (0.3%), a wider cell (where the site was the same) by 0.04 eV (2.4%), and more held layers by 0.09 eV (5.5%), where the percentages are of those energies' mean size. Its outer atoms shift off their symmetric places, in patterns that lie within 0.02 eV a cell of one another. The film is taken to be this form of the crystal, though it may grow in another, or be amorphous.", "method": "Plane-wave PAW DFT. rev-vdW-DF2 made the structures and vibrations, from starts that learned potentials proposed, and r²SCAN+rVV10, optB88-vdW and RPBE are single points on those structures. optB88-vdW is close kin to rev-vdW-DF2, so their agreement shows little, and RPBE has no dispersion, so it binds large fragments too weakly. A star marks what is adsorbed. Each fragment is alone in its cell on a clean face, where a film that grows is crowded and rough. Energies are electronic, with no zero-point energy unless they say so. The slab is W24Si60, with its lowest 48 atoms held, in a cell of 1.24 nm² by 25 Å, with a dipole correction. Its k-mesh is 2×2 shifted for structures and 3×3 for energies, which are extrapolated from a Gaussian smearing of 0.2 eV. Each energy had a search for lower electronic states. rev-vdW-DF2's also tested for a magnet, and the other methods have spin only where it found one. Free molecules and solids were relaxed in rev-vdW-DF2 too, in cells and meshes of their own, and each method has one cutoff for them and the slab. Atoms count as bonded within 1.22 times the sum of their covalent radii plus 0.1 Å, and hollows of different stacking aren't told apart. Wavenumbers are with the slab held still, so by the reduced mass the stretch of a bond to one of its atoms is too low, by up to about half where that atom is much the lighter.", "search": "The learned potential PET-MAD relaxed 112 starts, which were made by docking it at random sites. It then tried 64 changes to the lowest. Another learned potential relaxed 144 more starts. DFT relaxed 5 of the proposed structures.", "known_errors": ["Against 9 binding energies of H, O and small molecules on Ru, Rh and Ir, derived from measurements, the mean absolute error was 0.33 eV (29% of the mean size) in rev-vdW-DF2, 0.49 (43%) in r²SCAN+rVV10, 0.33 (29%) in optB88-vdW and 0.29 (25%) in RPBE. In rev-vdW-DF2, all of them were too strong. RPBE's error is mostly that of NH₃ and two alkanes, which it binds too weakly or not at all. In rev-vdW-DF2, 7 differences between them of over 0.2 eV (0.61 on average) were 25% off, and 100% had the right sign. So rev-vdW-DF2 missed our pass mark (0.2 eV and 25%, with differences under 50% off and 85% right in sign). Trends between faces are barely tested. No measured case had a halogen, a precursor or a large ligand, or was on Mo or a compound.", "A random 75 early fragments were searched again, about three times as hard and from another seed. In rev-vdW-DF2 that found a state over 0.1 eV lower (3% of a mean formation energy) in 6 of them, by at most 0.8 eV. The larger ones among them had had about 50 to 65 starts on PET-MAD, where later ones have 112."], "formation_energy_eV": {"reaction": "4 CH4(g) → CH3CH2CHC* + 5 H2(g)", "rev-vdW-DF2": 3.12, "r²SCAN+rVV10": 3.49, "optB88-vdW": 3.11, "RPBE": 4.45, "range": "1.34 eV, 38% of their mean size (0.38 eV without RPBE)", "signs": "agree"}, "in_rev-vdW-DF2": {"bonded": "C to 2 Si and 1 W; C to 1 W", "bonds_to_the_slab_Å": {"C1–Si(s)": [1.86, 1.89], "C1–W(s)": [2.27], "C2–W(s)": [2.57]}, "own_bonds_Å": {"C1–C2": 1.42, "C2–C4": 1.51, "C4–C7": 1.52}, "bader_charge_e": -1.56, "bader_charges_e": {"C1": -1.54, "C2": -0.12, "C4": 0.06, "C7": 0.01}, "work_function_eV": {"clean": 4.63, "with_it": 4.14}, "d_band_centre_of_the_bonded_atoms_when_clean_eV": -0.31, "largest_move_of_a_slab_atom_Å": 0.59, "wavenumbers_cm-1": "40 96 137 219 243 249 383 460 537 703 757 854 901 1013 1048 1100 1225 1234 1284 1355 1377 1403 1436 1443 2887 2919 2935 2965 2981 3003", "poses_and_their_eV_above_it_on_the_structures_mesh": [["C to 2 Si and 1 W; C to 1 W", 0.0], ["C to 2 Si and 1 W; C to 1 Si", 0.02], ["C to 2 Si and 1 W; C to 1 W", 0.02], ["C to 2 Si and 1 W; C to 1 W", 0.06]], "structure_Å": "C1 0.00 0.00 0.58; C2 -1.06 -0.54 1.34; H3 -1.05 -1.63 1.50; C4 -1.72 0.24 2.45; H5 -1.71 1.32 2.22; H6 -1.06 0.12 3.33; C7 -3.13 -0.20 2.83; H8 -3.46 0.30 3.76; H9 -3.86 0.08 2.05; H10 -3.19 -1.29 3.00; W(s) -1.48 -0.10 -1.15; Si(s) 1.12 -1.03 -0.49; Si(s) 0.07 1.83 0.12"}, "run_times": ["a search for a fragment's poses with the learned potential PET-MAD (94 atoms): 763 s on 16 vCPUs (AMD EPYC).", "relaxations with a learned potential, and not DFT (94 atoms): 28 s on one shared H100.", "rev-vdW-DF2 relaxation of a slab, 6 runs (84 to 94 atoms): 26 to 753 s each on 16 vCPUs (AMD EPYC, Intel Xeon).", "rev-vdW-DF2 single point on a slab, with a search for lower electronic states, 3 runs (84 to 94 atoms): 16 to 408 s each on 16 vCPUs (AMD EPYC, Intel Xeon).", "r²SCAN+rVV10 single point on a slab, with a search for lower electronic states, 2 runs (84 to 94 atoms): 82 to 357 s each on 16 vCPUs (AMD EPYC, Intel Xeon).", "optB88-vdW single point on a slab, with a search for lower electronic states, 2 runs (84 to 94 atoms): 29 to 408 s each on 16 vCPUs (AMD EPYC, Intel Xeon).", "RPBE single point on a slab, with a search for lower electronic states, 2 runs (84 to 94 atoms): 19 to 33 s each on 16 vCPUs (AMD EPYC, Intel Xeon).", "rev-vdW-DF2 force constants of an adsorbate by finite differences in the DFT code, 2 runs (94 atoms): 327 to 412 s each on 16 vCPUs (AMD EPYC)."]}